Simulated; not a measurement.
{"material": "amorphous SiO₂/largely crystalline HfO₂ with an oxide layer of 50% Al and 50% Tc", "family": "dipole layers between amorphous silica and largely crystalline hafnia", "design": {"dopant": "Tc", "codopant": "Al", "share": 50}, "added_cations_1e14_per_cm2": {"Al": 3.63, "Tc": 3.63}, "method": "Learned potentials made this structure. NEP89 quenched the two films, and PET-MAD relaxed them, and then, with every mass set to 25 u, melted the middle of the stack at 5000 K, held it at 3200 K for 4.5 ps, cooled it to 1400 K in 9 ps and then to 100 K, and relaxed it. r²SCAN at 500 eV (PAW, Γ point, dipole correction) then relaxed it for up to 12 steps, towards 0.12 eV/Å. Atoms tagged 0 stayed where the potentials put them, and those tagged 2 moved as one body. The undoped stacks' and crystalline oxides' values were calculated beforehand in the DFT code, with the same PAW files. A threshold shift is the vacuum step of a blank, which is the same stack with a layer of HfO₂, less this stack's. In trials with Tc alone, no chain of bonds joined the silica to the hafnia in 8 of 11 cells. The shift of such a cell is that of two separate faces with the oxide between them, and not of a bonded gate stack.", "check_against_measurements": "This method missed its check: for six elements, differences between mean shifts were 0.32 V off, where 0.25 was allowed and predicting no change gives 0.44. That supports a large change's direction, and not its size. The other quantities are unchecked. Measured with Al alone, in other stacks: +40 mV for each 10¹⁴/cm² (Suarez-Segovia et al., IEEE Electron Device Letters), and +0.12 V for 0.56 nm of its oxide (Zheng et al., IEEE Transactions on Electron Devices, 2022). No measured shift was compared for Tc.", "limits": "There is no silicon channel, gate metal or fixed charge, and the layer was put at the interface by hand. The potentials have no explicit long-range electrostatics. PET-MAD's energies favour large dipoles more than r²SCAN's do, so it probably exaggerates differences between layers. The slab's free faces can set its gap. The melt's height is fixed by an assumed volume for each oxide, which the added thickness mostly repeats.", "note": "This is one small glass. Its step scatters from glass to glass by 0.6 to 1.2 V, depending on the layer, so only the mean of many is a prediction. A state's shares are as the DFT code divides it among the atoms, and another division would give other shares.", "zero_of_the_shifts": "The blank only adds HfO₂ to HfO₂, which should shift nothing, yet its vacuum step lies 0.26 ± 0.05 V from that of the stack with no layer, for an unknown cause. So the zero of these shifts is unsure by about that much, and those from the blank were mostly more negative than the measured ones.", "r2SCAN": {"vacuum_step_hafnia_less_silica_eV": -0.681, "slab_gap_eV": 1.052, "highest_filled_state_shares": {"O": 0.96, "Si": 0.0, "Hf": 0.04, "Al": 0.0, "Tc": 0.0}, "lowest_empty_state_shares": {"O": 0.5, "Si": 0.01, "Hf": 0.0, "Al": 0.0, "Tc": 0.49}, "threshold_shift_V": -0.937, "largest_force_left_eV_per_angstrom": 0.113, "dopants": {"Al": {"effective_coordination_number": 4.3, "oxygen_bond_angstrom": 1.806, "share_of_its_oxygens_on_Si": 0.18, "share_of_its_oxygens_on_Hf": 0.59}, "Tc": {"effective_coordination_number": 4.07, "oxygen_bond_angstrom": 1.747, "share_of_its_oxygens_on_Si": 0.28, "share_of_its_oxygens_on_Hf": 0.17}}, "Si_O_Si_bridges": 44, "oxygens_on_one_Si": 8, "O_O_bonds": 0}, "structure_from_the_learned_potentials": {"cell_angstrom": [10.5, 10.5, 31.0], "elements": "O O O O O O Si Si O Si Si O Si Si O O O Si O O O O O Si O Si O O O O O O Si O O Si Si Si O Si O O O O Si O O O Si O O Si Si Si O Si O O O Si O Si O O O Si O O O Si O O O Hf O Hf O O Hf O O O O O Hf Hf O O O O O O Hf O Hf O O O O Hf O O O O O O Hf Hf Hf Hf O O Hf O O O Hf Hf O O O Hf O O O Hf Hf Hf O Hf O O O Hf Hf O O Hf O O O O O Hf Al Al O Tc O Al O O O O Tc Tc O O Al O O O O O O Tc O O O O O O", "tags": "0100101101011100000011111000011001011101100101010000111000100011111111112112211222121222121121121111222111121211222221222121222221211211121121111111111111111111111111111111", "positions_angstrom": [[6.141, 8.973, 7.657], [10.18, 3.227, 12.325], [9.391, 1.949, 9.417], [10.166, 5.298, 6.611], [0.908, 7.732, 10.247], [6.963, 2.756, 8.77], [8.325, 3.19, 9.526], [1.153, 7.538, 14.401], [1.742, 6.793, 5.839], [4.817, 8.902, 10.777], [8.683, 5.002, 7.217], [8.593, 0.256, 11.452], [8.602, 3.486, 12.522], [4.484, 1.01, 12.089], [5.403, 3.307, 6.812], [3.148, 7.397, 8.016], [1.824, 9.548, 8.34], [3.17, 6.574, 6.611], [3.683, 3.306, 8.79], [4.172, 9.455, 9.406], [6.41, 9.127, 11.095], [7.848, 2.529, 13.68], [9.2, 6.926, 11.398], [3.426, 3.373, 10.374], [4.588, 7.278, 10.685], [0.199, 6.823, 6.361], [8.494, 9.266, 6.933], [4.538, 7.1, 5.883], [6.724, 8.22, 5.362], [1.839, 3.562, 10.668], [1.76, 1.116, 14.525], [7.877, 6.436, 6.996], [0.592, 8.653, 8.927], [3.846, 1.936, 10.944], [10.077, 9.801, 9.411], [9.024, 0.409, 9.883], [0.316, 7.038, 11.592], [7.374, 8.491, 14.355], [7.638, 0.006, 9.171], [7.863, 6.318, 12.101], [3.953, 2.866, 18.378], [3.407, 5.007, 6.863], [8.854, 4.558, 8.791], [0.888, 5.561, 11.939], [5.357, 8.448, 6.3], [8.288, 4.998, 12.966], [4.016, 9.436, 6.642], [4.069, 1.663, 13.508], [8.147, 7.855, 6.151], [7.968, 3.675, 6.532], [6.979, 1.038, 6.824], [7.304, 10.127, 7.645], [2.744, 2.342, 14.227], [5.252, 5.814, 10.316], [7.205, 9.897, 13.545], [4.506, 4.257, 7.778], [0.11, 7.644, 7.763], [5.345, 5.358, 8.692], [7.371, 7.351, 13.214], [3.329, 9.028, 8.091], [9.567, 7.525, 5.383], [6.842, 2.643, 7.16], [7.918, 3.31, 11.077], [5.616, 2.228, 16.263], [4.095, 9.93, 11.845], [7.104, 10.326, 11.986], [4.316, 4.633, 10.96], [0.007, 6.394, 14.781], [6.744, 5.915, 10.982], [1.118, 3.962, 12.066], [0.758, 7.949, 12.883], [1.123, 8.766, 15.456], [10.263, 3.59, 25.636], [8.283, 1.26, 21.471], [3.885, 8.982, 14.186], [10.261, 10.281, 24.111], [5.012, 9.162, 23.824], [4.612, 5.5, 19.734], [5.123, 6.602, 21.458], [5.011, 6.44, 23.624], [5.012, 3.911, 23.814], [6.76, 3.591, 25.634], [10.242, 3.803, 15.253], [8.511, 9.166, 23.818], [3.204, 9.259, 20.438], [6.761, 5.029, 24.104], [10.264, 6.397, 25.576], [10.259, 1.147, 25.588], [1.513, 0.08, 20.116], [1.51, 9.161, 23.819], [10.332, 5.204, 22.019], [3.278, 5.202, 21.928], [1.511, 7.688, 25.208], [1.316, 2.986, 20.01], [10.346, 9.224, 20.37], [8.512, 3.916, 23.822], [1.593, 8.085, 20.067], [3.302, 10.461, 22.05], [8.988, 4.966, 17.264], [4.524, 0.838, 17.872], [5.019, 1.19, 23.627], [8.511, 6.443, 23.622], [3.258, 8.837, 25.638], [6.776, 5.394, 21.991], [8.806, 8.619, 15.122], [4.335, 0.444, 19.817], [3.091, 4.029, 20.145], [1.511, 2.442, 25.213], [8.534, 6.507, 21.472], [5.011, 7.69, 25.211], [10.241, 7.755, 21.79], [1.269, 5.108, 17.041], [10.264, 5.027, 24.105], [3.262, 6.394, 25.58], [1.516, 6.438, 23.622], [10.26, 8.838, 25.635], [3.261, 10.275, 24.11], [7.019, 8.91, 19.402], [6.761, 6.397, 25.579], [6.762, 8.839, 25.637], [8.512, 1.195, 23.627], [1.337, 1.519, 21.435], [1.513, 3.909, 23.818], [8.374, 2.176, 16.444], [3.263, 3.588, 25.635], [3.262, 5.027, 24.105], [8.511, 7.693, 25.206], [5.013, 2.443, 25.209], [3.264, 1.146, 25.579], [5.11, 6.589, 18.098], [1.508, 1.188, 23.63], [9.78, 7.212, 17.124], [6.102, 1.093, 11.938], [6.762, 10.281, 24.112], [5.054, 1.32, 21.538], [10.253, 0.082, 21.974], [3.406, 7.748, 21.789], [8.512, 2.443, 25.213], [6.626, 0.002, 22.025], [4.865, 8.149, 19.633], [6.766, 1.148, 25.587], [4.008, 7.604, 16.733], [6.665, 2.316, 20.964], [1.572, 6.654, 21.536], [8.765, 6.416, 18.456], [10.453, 4.18, 20.517], [4.985, 6.356, 13.974], [4.299, 7.544, 14.943], [6.849, 7.761, 21.167], [1.672, 10.462, 15.783], [2.558, 6.78, 14.599], [8.896, 7.797, 19.658], [10.349, 0.17, 16.202], [5.001, 5.072, 16.909], [7.192, 2.717, 15.416], [10.349, 5.207, 16.166], [8.212, 9.437, 17.498], [1.472, 5.332, 20.028], [4.278, 3.548, 16.767], [7.146, 4.371, 15.527], [3.352, 2.525, 21.449], [9.082, 5.261, 19.841], [0.131, 9.28, 18.239], [5.998, 10.098, 18.096], [2.98, 0.104, 16.959], [9.701, 9.11, 16.764], [6.147, 8.215, 15.367], [3.169, 3.126, 15.557], [2.099, 3.476, 13.242], [7.031, 7.009, 18.278], [8.472, 10.313, 20.04], [9.841, 2.575, 21.262]]}, "structure_after_r2SCAN": {"cell_angstrom": [10.5, 10.5, 31.0], "elements": "O O O O O O Si Si O Si Si O Si Si O O O Si O O O O O Si O Si O O O O O O Si O O Si Si Si O Si O O O O Si O O O Si O O Si Si Si O Si O O O Si O Si O O O Si O O O Si O O O Hf O Hf O O Hf O O O O O Hf Hf O O O O O O Hf O Hf O O O O Hf O O O O O O Hf Hf Hf Hf O O Hf O O O Hf Hf O O O Hf O O O Hf Hf Hf O Hf O O O Hf Hf O O Hf O O O O O Hf Al Al O Tc O Al O O O O Tc Tc O O Al O O O O O O Tc O O O O O O", "tags": "0100101101011100000011111000011001011101100101010000111000100011111111112112211222121222121121121111222111121211222221222121222221211211121121111111111111111111111111111111", "positions_angstrom": [[6.141, 8.973, 7.657], [10.217, 3.262, 12.29], [9.391, 1.949, 9.417], [10.166, 5.298, 6.611], [0.961, 7.737, 10.228], [6.963, 2.756, 8.77], [8.328, 3.188, 9.52], [1.188, 7.61, 14.349], [1.742, 6.793, 5.839], [4.819, 8.887, 10.768], [8.683, 5.002, 7.217], [8.583, 0.262, 11.447], [8.649, 3.534, 12.49], [4.464, 0.979, 12.078], [5.403, 3.307, 6.812], [3.148, 7.397, 8.016], [1.824, 9.548, 8.34], [3.17, 6.574, 6.611], [3.683, 3.306, 8.79], [4.172, 9.455, 9.406], [6.406, 9.13, 11.1], [7.918, 2.598, 13.687], [9.242, 6.919, 11.307], [3.456, 3.367, 10.378], [4.6, 7.266, 10.667], [0.199, 6.823, 6.361], [8.494, 9.266, 6.933], [4.538, 7.1, 5.883], [6.724, 8.22, 5.362], [1.876, 3.586, 10.675], [1.672, 1.112, 14.482], [7.877, 6.436, 6.996], [0.592, 8.653, 8.927], [3.854, 1.917, 10.928], [10.077, 9.801, 9.411], [9.024, 0.407, 9.883], [0.346, 7.058, 11.567], [7.455, 8.49, 14.315], [7.638, 0.006, 9.171], [7.905, 6.346, 12.032], [4.011, 2.79, 18.298], [3.407, 5.007, 6.863], [8.854, 4.558, 8.791], [0.935, 5.597, 11.947], [5.357, 8.448, 6.3], [8.333, 5.044, 12.917], [4.016, 9.436, 6.642], [4.011, 1.612, 13.485], [8.147, 7.855, 6.151], [7.968, 3.675, 6.532], [6.979, 1.038, 6.824], [7.304, 10.127, 7.645], [2.702, 2.301, 14.201], [5.269, 5.808, 10.31], [7.233, 9.912, 13.552], [4.506, 4.257, 7.778], [0.11, 7.644, 7.763], [5.345, 5.358, 8.692], [7.454, 7.399, 13.136], [3.329, 9.028, 8.091], [9.567, 7.525, 5.383], [6.842, 2.643, 7.16], [7.927, 3.308, 11.074], [5.736, 2.363, 16.039], [4.076, 9.901, 11.832], [7.1, 10.326, 11.992], [4.366, 4.61, 10.967], [0.167, 6.407, 14.773], [6.773, 5.928, 10.943], [1.159, 3.999, 12.067], [0.733, 8.007, 12.84], [1.105, 8.812, 15.424], [10.131, 3.452, 25.586], [8.174, 1.135, 21.431], [4.115, 9.222, 14.279], [10.129, 10.142, 24.061], [4.88, 9.024, 23.773], [4.491, 5.415, 19.672], [5.028, 6.477, 21.42], [4.879, 6.302, 23.574], [4.88, 3.772, 23.764], [6.628, 3.453, 25.584], [10.301, 3.889, 15.234], [8.379, 9.027, 23.768], [3.088, 9.12, 20.384], [6.629, 4.891, 24.054], [10.132, 6.258, 25.526], [10.127, 1.009, 25.538], [1.382, -0.046, 20.048], [1.379, 9.022, 23.769], [10.226, 5.068, 21.968], [3.144, 5.068, 21.868], [1.379, 7.55, 25.158], [1.222, 2.864, 19.985], [10.237, 9.09, 20.342], [8.38, 3.777, 23.772], [1.475, 7.955, 20.048], [3.151, 10.342, 21.988], [9.217, 4.817, 17.394], [4.434, 0.773, 17.899], [4.887, 1.051, 23.577], [8.38, 6.305, 23.571], [3.126, 8.698, 25.588], [6.645, 5.271, 21.938], [8.901, 8.609, 15.04], [4.183, 0.328, 19.777], [2.977, 3.937, 20.123], [1.38, 2.303, 25.162], [8.407, 6.378, 21.43], [4.879, 7.551, 25.161], [10.107, 7.63, 21.751], [1.474, 5.161, 16.955], [10.132, 4.889, 24.055], [3.13, 6.256, 25.53], [1.384, 6.3, 23.572], [10.128, 8.7, 25.585], [3.129, 10.136, 24.06], [6.954, 8.83, 19.336], [6.629, 6.259, 25.529], [6.63, 8.7, 25.586], [8.381, 1.057, 23.577], [1.243, 1.372, 21.387], [1.381, 3.77, 23.768], [8.434, 2.231, 16.476], [3.131, 3.45, 25.585], [3.13, 4.888, 24.055], [8.379, 7.555, 25.156], [4.881, 2.305, 25.159], [3.132, 1.008, 25.529], [5.044, 6.515, 18.057], [1.376, 1.05, 23.58], [9.718, 7.055, 17.026], [6.086, 1.084, 11.962], [6.63, 10.143, 24.062], [4.948, 1.188, 21.507], [10.134, -0.045, 21.924], [3.312, 7.615, 21.719], [8.38, 2.304, 25.163], [6.505, -0.142, 21.949], [4.77, 8.091, 19.516], [6.634, 1.01, 25.537], [4.072, 7.639, 16.648], [6.548, 2.194, 20.938], [1.442, 6.521, 21.498], [8.714, 6.294, 18.41], [10.335, 4.047, 20.465], [5.062, 6.58, 13.775], [4.41, 7.684, 14.873], [6.736, 7.638, 21.088], [1.602, 10.501, 15.781], [2.68, 7.0, 14.431], [8.813, 7.692, 19.583], [10.309, 0.176, 16.267], [4.951, 5.055, 16.791], [7.331, 2.866, 15.413], [10.476, 5.255, 16.207], [8.168, 9.282, 17.431], [1.346, 5.218, 19.968], [4.275, 3.518, 16.705], [7.339, 4.512, 15.585], [3.262, 2.403, 21.377], [8.947, 5.152, 19.836], [0.112, 9.061, 18.182], [6.011, 10.15, 18.097], [2.901, 0.078, 16.947], [9.682, 9.073, 16.72], [6.275, 8.174, 15.364], [3.153, 3.013, 15.556], [2.118, 3.495, 13.25], [6.965, 6.87, 18.212], [8.392, 10.195, 19.984], [9.717, 2.446, 21.193]]}, "run_times": ["melt and quench of 2 cells with the learned potential PET-MAD, 64 runs (172 atoms): 3,551 to 6,414 s each on 4 vCPUs (AMD EPYC, Intel Xeon).", "r²SCAN relaxation, 128 runs (172 atoms): 168 to 1,793 s each on 16 vCPUs (AMD EPYC, Intel Xeon).", "HSE06 single point, 2 runs (172 atoms): 1,101 to 1,253 s each on 16 vCPUs (AMD EPYC, Intel Xeon)."]}